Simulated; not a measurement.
{"material": "amorphous SiO₂/largely crystalline HfO₂ with an oxide layer of 75% Ta and 25% Be", "family": "dipole layers between amorphous silica and largely crystalline hafnia", "design": {"dopant": "Ta", "codopant": "Be", "share": 25}, "added_cations_1e14_per_cm2": {"Be": 1.81, "Ta": 5.44}, "method": "Learned potentials made this structure. NEP89 quenched the two films, and PET-MAD relaxed them, and then, with every mass set to 25 u, melted the middle of the stack at 5000 K, held it at 3200 K for 4.5 ps, cooled it to 1400 K in 9 ps and then to 100 K, and relaxed it. r²SCAN at 500 eV (PAW, Γ point, dipole correction) then relaxed it for up to 12 steps, towards 0.12 eV/Å. Atoms tagged 0 stayed where the potentials put them, and those tagged 2 moved as one body. The undoped stacks' and crystalline oxides' values were calculated beforehand in the DFT code, with the same PAW files. A threshold shift is the vacuum step of a blank, which is the same stack with a layer of HfO₂, less this stack's.", "check_against_measurements": "This method missed its check: for six elements, differences between mean shifts were 0.32 V off, where 0.25 was allowed and predicting no change gives 0.44. That supports a large change's direction, and not its size. The other quantities are unchecked. No measured shift was compared for Be.", "limits": "There is no silicon channel, gate metal or fixed charge, and the layer was put at the interface by hand. The potentials have no explicit long-range electrostatics. PET-MAD's energies favour large dipoles more than r²SCAN's do, so it probably exaggerates differences between layers. The slab's free faces can set its gap. The melt's height is fixed by an assumed volume for each oxide, which the added thickness mostly repeats.", "note": "This is one small glass. Its step scatters from glass to glass by 0.6 to 1.2 V, depending on the layer, so only the mean of many is a prediction. A state's shares are as the DFT code divides it among the atoms, and another division would give other shares.", "zero_of_the_shifts": "The blank only adds HfO₂ to HfO₂, which should shift nothing, yet its vacuum step lies 0.26 ± 0.05 V from that of the stack with no layer, for an unknown cause. So the zero of these shifts is unsure by about that much, and those from the blank were mostly more negative than the measured ones. This layer's mean shift is negative from the blank and positive from the stack with no layer, so the calculation doesn't show which way it moves a threshold.", "threshold_shift_of_all_cells_V": {"mean": -0.051, "standard_error": 0.069, "cells": 128, "mean_from_the_stack_with_no_layer": 0.214}, "r2SCAN": {"vacuum_step_hafnia_less_silica_eV": -1.273, "slab_gap_eV": 4.205, "highest_filled_state_shares": {"Si": 0.0, "O": 0.95, "Hf": 0.05, "Be": 0.0, "Ta": 0.0}, "lowest_empty_state_shares": {"Si": 0.01, "O": 0.34, "Hf": 0.02, "Be": 0.0, "Ta": 0.62}, "threshold_shift_V": -0.568, "largest_force_left_eV_per_angstrom": 0.09, "dopants": {"Be": {"effective_coordination_number": 3.14, "oxygen_bond_angstrom": 1.575, "share_of_its_oxygens_on_Si": 0.14, "share_of_its_oxygens_on_Hf": 0.57}, "Ta": {"effective_coordination_number": 4.91, "oxygen_bond_angstrom": 1.923, "share_of_its_oxygens_on_Si": 0.39, "share_of_its_oxygens_on_Hf": 0.5}}, "Si_O_Si_bridges": 42, "oxygens_on_one_Si": 12, "O_O_bonds": 0}, "structure_from_the_learned_potentials": {"cell_angstrom": [10.5, 10.5, 29.0], "elements": "Si O O O O Si Si O O O Si O Si O O Si Si O Si Si O O O O O O O Si O O Si O O O O O O O Si O Si Si O O Si O Si O O O O Si O O O O Si O O O Si O O Si O O Si O O Si Si Si O O O O Hf O O Hf Hf O O O O O Hf O O O O O Hf O O O Hf O O O O O O Hf O O Hf Hf Hf O O O O O Hf O O Hf Hf Hf O O Hf O O Hf O O O O Hf Hf O O Hf O Hf O Hf Hf O Hf Hf O O O O O O O Be O O Ta O O Be O O O O O Ta Ta O Ta Ta Ta O", "tags": "1111101001001000110101010100110100111100100110101001001000011110010110111121112112111211121211222122111121221212211111122222212121221122221222221111111111111111111111111", "positions_angstrom": [[9.422, 2.766, 12.34], [7.205, 7.576, 10.331], [2.03, 8.043, 10.565], [8.997, 9.981, 13.049], [9.412, 4.291, 12.978], [1.683, 9.349, 5.808], [7.56, 6.115, 9.813], [3.358, 4.165, 8.404], [4.925, 0.256, 5.566], [9.967, 8.55, 11.003], [9.61, 0.079, 5.993], [5.833, 0.377, 8.033], [4.138, 2.009, 11.219], [0.012, 7.313, 8.685], [5.95, 8.423, 5.237], [5.747, 9.278, 8.303], [8.139, 2.099, 9.92], [3.136, 1.748, 12.482], [7.364, 8.308, 6.081], [5.995, 4.184, 10.992], [2.105, 6.207, 7.652], [0.361, 6.152, 11.928], [8.967, 1.576, 5.815], [8.047, 2.123, 12.941], [4.511, 8.769, 7.357], [5.388, 9.233, 9.836], [7.072, 8.589, 7.664], [4.584, 9.181, 5.763], [7.9, 0.654, 10.602], [6.462, 0.342, 14.244], [1.116, 0.447, 8.114], [6.146, 5.328, 9.874], [8.209, 4.13, 6.505], [3.106, 8.949, 5.085], [8.794, 7.119, 12.939], [2.95, 6.212, 12.179], [4.512, 3.602, 11.219], [0.142, 1.852, 12.855], [8.014, 2.541, 6.737], [8.266, 6.064, 8.405], [9.594, 8.514, 12.583], [0.682, 6.831, 7.28], [0.907, 7.991, 6.202], [5.432, 1.126, 11.672], [6.03, 8.395, 11.046], [1.533, 2.036, 8.098], [3.424, 2.099, 14.042], [8.243, 2.182, 8.309], [1.757, 4.923, 10.223], [2.145, 10.183, 7.12], [6.48, 2.259, 6.329], [0.613, 8.462, 9.858], [10.131, 0.107, 7.55], [10.202, 5.732, 6.624], [6.881, 2.999, 10.398], [7.892, 6.78, 5.912], [8.597, 5.654, 6.855], [3.987, 2.076, 7.138], [8.492, 9.428, 5.673], [8.575, 5.45, 10.861], [1.697, 5.264, 11.838], [3.774, 6.486, 9.625], [9.427, 2.754, 10.706], [5.31, 1.259, 6.77], [0.48, 10.253, 5.114], [3.493, 1.797, 9.747], [3.064, 2.584, 8.337], [1.011, 10.009, 9.45], [4.69, 7.808, 11.707], [2.675, 5.5, 8.972], [3.368, 7.235, 11.006], [9.346, 5.74, 12.234], [3.619, 0.396, 20.166], [5.155, 5.964, 15.098], [1.865, 9.289, 22.101], [1.795, 0.182, 18.251], [8.616, 2.725, 16.14], [3.613, 7.924, 20.152], [8.864, 9.289, 22.099], [3.679, 9.442, 18.673], [1.84, 6.841, 19.792], [3.616, 8.963, 23.914], [2.053, 8.276, 18.334], [0.013, 3.826, 16.104], [0.147, 0.133, 20.226], [1.861, 1.317, 21.899], [8.886, 1.537, 19.761], [0.055, 7.871, 19.828], [3.551, 5.338, 20.142], [5.364, 4.038, 22.1], [5.631, 0.449, 18.229], [8.865, 4.041, 22.103], [5.183, 6.634, 19.693], [8.932, 0.035, 18.282], [3.614, 1.27, 23.854], [0.113, 6.522, 23.864], [3.616, 10.402, 22.383], [9.117, 5.364, 18.182], [7.115, 6.521, 23.859], [1.866, 4.041, 22.098], [0.062, 8.404, 16.604], [5.613, 8.441, 18.84], [0.048, 2.686, 20.084], [5.587, 1.696, 19.823], [0.117, 3.711, 23.913], [7.184, 0.026, 20.224], [5.364, 7.817, 23.49], [0.114, 10.404, 22.384], [0.098, 4.114, 18.558], [7.113, 3.712, 23.915], [4.543, 6.051, 17.772], [0.114, 8.965, 23.913], [8.862, 1.318, 21.903], [1.62, 5.54, 18.262], [3.35, 4.412, 18.187], [4.609, 3.23, 14.184], [1.703, 4.204, 13.048], [0.23, 9.325, 18.447], [8.891, 6.472, 19.737], [8.864, 7.818, 23.49], [8.866, 6.569, 21.905], [3.616, 6.521, 23.862], [5.364, 2.566, 23.489], [5.362, 1.316, 21.903], [0.114, 1.271, 23.856], [1.721, 1.473, 19.767], [7.113, 8.962, 23.914], [0.813, 6.137, 14.793], [5.362, 6.564, 21.906], [7.262, 2.642, 19.981], [8.864, 2.566, 23.489], [1.864, 7.818, 23.493], [6.997, 5.806, 20.196], [2.04, 2.409, 14.808], [0.115, 5.156, 22.39], [5.365, 9.288, 22.097], [3.615, 5.155, 22.388], [7.115, 1.27, 23.86], [0.133, 0.356, 14.114], [7.115, 5.153, 22.388], [1.863, 6.569, 21.908], [1.865, 2.566, 23.485], [7.116, 10.404, 22.386], [3.614, 3.712, 23.913], [0.421, 8.649, 13.561], [8.231, 8.042, 18.714], [4.038, 0.878, 14.925], [9.524, 1.129, 15.45], [6.751, 1.924, 16.408], [6.397, 4.822, 12.461], [3.12, 10.336, 15.646], [1.905, 2.959, 18.394], [6.761, 9.154, 12.222], [5.791, 0.387, 16.014], [2.954, 7.424, 15.791], [0.132, 5.343, 20.301], [4.032, 6.315, 16.192], [7.476, 4.186, 15.203], [9.14, 2.666, 18.012], [4.544, 3.042, 18.927], [2.952, 4.709, 16.082], [4.117, 9.793, 16.669], [1.45, 4.322, 15.018], [1.268, 7.923, 15.29], [6.962, 9.513, 16.542], [7.21, 9.55, 18.455], [5.937, 4.561, 14.285], [7.081, 0.507, 12.425], [1.762, 9.96, 15.097]]}, "structure_after_r2SCAN": {"cell_angstrom": [10.5, 10.5, 29.0], "elements": "Si O O O O Si Si O O O Si O Si O O Si Si O Si Si O O O O O O O Si O O Si O O O O O O O Si O Si Si O O Si O Si O O O O Si O O O O Si O O O Si O O Si O O Si O O Si Si Si O O O O Hf O O Hf Hf O O O O O Hf O O O O O Hf O O O Hf O O O O O O Hf O O Hf Hf Hf O O O O O Hf O O Hf Hf Hf O O Hf O O Hf O O O O Hf Hf O O Hf O Hf O Hf Hf O Hf Hf O O O O O O O Be O O Ta O O Be O O O O O Ta Ta O Ta Ta Ta O", "tags": "1111101001001000110101010100110100111100100110101001001000011110010110111121112112111211121211222122111121221212211111122222212121221122221222221111111111111111111111111", "positions_angstrom": [[9.319, 2.721, 12.337], [7.056, 7.465, 10.328], [1.945, 8.047, 10.602], [8.884, 9.934, 12.997], [9.312, 4.251, 12.967], [1.683, 9.349, 5.808], [7.466, 6.038, 9.767], [3.358, 4.165, 8.404], [4.925, 0.256, 5.566], [9.862, 8.547, 10.938], [9.61, 0.079, 5.993], [5.833, 0.377, 8.033], [4.059, 1.96, 11.192], [0.012, 7.313, 8.685], [5.95, 8.423, 5.237], [5.747, 9.278, 8.303], [8.076, 2.06, 9.91], [3.006, 1.699, 12.407], [7.364, 8.308, 6.081], [5.904, 4.137, 10.93], [2.105, 6.207, 7.652], [0.241, 6.088, 11.828], [8.967, 1.576, 5.815], [7.939, 2.079, 12.931], [4.511, 8.769, 7.357], [5.346, 9.213, 9.826], [7.072, 8.589, 7.664], [4.584, 9.181, 5.763], [7.831, 0.609, 10.572], [6.319, 0.297, 14.174], [1.116, 0.447, 8.114], [6.07, 5.216, 9.743], [8.209, 4.13, 6.505], [3.106, 8.949, 5.085], [8.677, 7.071, 12.855], [2.826, 6.187, 12.184], [4.423, 3.554, 11.182], [0.028, 1.808, 12.869], [8.014, 2.541, 6.737], [8.266, 6.064, 8.405], [9.473, 8.468, 12.51], [0.682, 6.831, 7.28], [0.907, 7.991, 6.202], [5.335, 1.063, 11.645], [5.93, 8.347, 11.04], [1.533, 2.036, 8.098], [3.272, 2.031, 13.974], [8.243, 2.182, 8.309], [1.722, 4.91, 10.18], [2.145, 10.183, 7.12], [6.48, 2.259, 6.329], [0.559, 8.471, 9.847], [10.131, 0.107, 7.55], [10.202, 5.732, 6.624], [6.797, 2.931, 10.388], [7.892, 6.78, 5.912], [8.597, 5.654, 6.855], [3.987, 2.076, 7.138], [8.492, 9.428, 5.673], [8.449, 5.352, 10.832], [1.595, 5.224, 11.79], [3.732, 6.497, 9.668], [9.352, 2.715, 10.708], [5.31, 1.259, 6.77], [0.48, 10.253, 5.114], [3.47, 1.741, 9.706], [3.064, 2.584, 8.337], [0.996, 10.01, 9.449], [4.576, 7.833, 11.733], [2.675, 5.5, 8.972], [3.267, 7.231, 11.039], [9.236, 5.683, 12.184], [3.331, 0.26, 20.045], [4.936, 5.897, 15.028], [1.564, 9.168, 21.985], [1.501, 0.062, 18.134], [8.38, 2.63, 16.037], [3.307, 7.801, 20.042], [8.562, 9.168, 21.984], [3.375, 9.301, 18.563], [1.53, 6.718, 19.683], [3.314, 8.842, 23.798], [1.749, 8.152, 18.227], [-0.224, 3.72, 15.987], [-0.134, 0.011, 20.11], [1.559, 1.196, 21.784], [8.6, 1.416, 19.648], [-0.258, 7.742, 19.694], [3.257, 5.219, 20.031], [5.063, 3.917, 21.984], [5.403, 0.367, 18.098], [8.564, 3.92, 21.987], [4.894, 6.524, 19.591], [8.644, -0.101, 18.18], [3.312, 1.15, 23.738], [-0.188, 6.402, 23.748], [3.314, 10.281, 22.267], [8.838, 5.226, 18.058], [6.813, 6.4, 23.743], [1.564, 3.92, 21.982], [-0.223, 8.317, 16.478], [5.312, 8.34, 18.758], [-0.234, 2.558, 19.985], [5.304, 1.57, 19.715], [-0.184, 3.59, 23.797], [6.892, -0.106, 20.116], [5.063, 7.696, 23.374], [-0.188, 10.283, 22.268], [-0.176, 3.988, 18.461], [6.812, 3.591, 23.799], [4.282, 5.932, 17.681], [-0.188, 8.844, 23.797], [8.561, 1.197, 21.787], [1.34, 5.419, 18.153], [3.069, 4.297, 18.092], [4.465, 3.146, 14.13], [1.577, 4.133, 12.962], [-0.067, 9.211, 18.339], [8.584, 6.332, 19.607], [8.562, 7.697, 23.374], [8.564, 6.448, 21.79], [3.314, 6.4, 23.746], [5.062, 2.445, 23.373], [5.06, 1.196, 21.787], [-0.188, 1.15, 23.74], [1.442, 1.349, 19.646], [6.811, 8.842, 23.798], [0.614, 6.053, 14.689], [5.061, 6.444, 21.79], [6.974, 2.517, 19.857], [8.563, 2.445, 23.373], [1.562, 7.698, 23.377], [6.699, 5.679, 20.086], [1.893, 2.332, 14.751], [-0.187, 5.035, 22.274], [5.064, 9.167, 21.981], [3.314, 5.034, 22.272], [6.814, 1.149, 23.744], [-0.024, 0.286, 14.089], [6.814, 5.032, 22.272], [1.562, 6.448, 21.793], [1.563, 2.445, 23.369], [6.814, 10.283, 22.27], [3.313, 3.591, 23.797], [0.301, 8.571, 13.476], [7.92, 7.889, 18.578], [3.854, 0.755, 14.803], [9.33, 1.028, 15.398], [6.525, 1.838, 16.329], [6.263, 4.824, 12.383], [2.942, 10.226, 15.542], [1.624, 2.842, 18.286], [6.709, 9.086, 12.196], [5.577, 0.294, 15.925], [2.733, 7.332, 15.743], [-0.16, 5.222, 20.186], [3.803, 6.217, 16.113], [7.263, 4.119, 15.122], [8.884, 2.535, 17.902], [4.225, 2.904, 18.856], [2.715, 4.626, 15.986], [3.897, 9.691, 16.584], [1.222, 4.232, 14.922], [1.053, 7.833, 15.231], [6.701, 9.381, 16.432], [6.925, 9.416, 18.346], [5.747, 4.527, 14.197], [6.988, 0.448, 12.386], [1.572, 9.864, 15.06]]}, "run_times": ["melt and quench of 2 cells with the learned potential PET-MAD, 64 runs (169 atoms): 2,091 to 5,476 s each on 4 vCPUs (AMD EPYC, Intel Xeon).", "r²SCAN relaxation, 128 runs (169 atoms): 141 to 1,250 s each on 16 vCPUs (AMD EPYC, Intel Xeon).", "HSE06 single point, 4 runs (169 atoms): 439 to 1,078 s each on 16 vCPUs (AMD EPYC, Intel Xeon)."]}